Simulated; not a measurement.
{"material": "amorphous W₄₆Ta₂₉N₁₅Co₁₀", "nominal_atomic_percent": {"Co": 10.0, "N": 15.0, "Ta": 29.0, "W": 46.0}, "how_its_cells_were_made": "The learned potential PET-OMat-S 1.0 cooled 6 melts of about 100 atoms (starting temperature 4500 K) at 98 to 99 K/ps, with its pressure corrected to DFT's, to 45% of their starting temperature, and then to 300 K in a few ps. VASP, in r²SCAN at one k-point, with collinear spin from a ferromagnetic start, then relaxed each glass's atoms and volume at 0 K. Springs keep nitrogen atoms from pairing while a cell is hot, so a real melt might lose that nitrogen as gas. So fast a quench leaves more disorder than a real glass has, and the composition may really crystallise or unmix.", "cell": "Number 4 of 5. One cell's values scatter about the glass's.", "atoms_in_the_cell": {"Co": 10, "N": 15, "Ta": 29, "W": 46}, "structure": {"method": "A learned potential's quench, relaxed in r²SCAN by VASP.", "cubic_cell_side_angstrom": 11.44, "positions_angstrom": {"Co": [[8.96, 10.21, 9.73], [0.55, 0.52, 9.07], [3.97, 2.91, 3.48], [9.01, 3.21, 5.67], [10.72, 5.87, 11.24], [0.04, 2.23, 1.02], [0.89, 5.23, 6.59], [8.8, 9.36, 6.17], [4.15, 8.88, 10.93], [5.11, 8.29, 8.73]], "N": [[1.83, 10.47, 9.07], [2.35, 4.88, 9.24], [3.72, 6.4, 3.06], [2.82, 10.96, 3.35], [2.94, 7.9, 5.44], [10.09, 7.63, 8.89], [1.19, 4.3, 4.95], [11.29, 11.37, 7.31], [4.51, 4.75, 7.3], [10.49, 4.98, 9.53], [1.9, 2.16, 6.49], [7.08, 5.41, 10.49], [11.26, 3.9, 0.2], [8.02, 0.96, 7.57], [0.62, 1.2, 3.98]], "Ta": [[1.68, 4.2, 11.12], [10.25, 4.25, 7.63], [5.85, 9.63, 1.73], [0.02, 2.54, 5.5], [3.97, 11.34, 0.2], [3.63, 6.73, 7.02], [8.39, 0.66, 5.47], [10.61, 5.32, 4.63], [4.65, 7.85, 4.14], [6.73, 10.68, 7.56], [6.52, 2.8, 4.6], [1.93, 9.34, 4.33], [6.74, 2.59, 7.45], [2.17, 6.08, 4.39], [0.76, 6.21, 8.93], [5.73, 5.39, 5.66], [4.58, 0.52, 2.93], [1.54, 0.48, 1.96], [9.47, 7.26, 1.95], [1.43, 3.15, 8.24], [8.54, 10.06, 0.79], [1.39, 3.32, 3.13], [10.53, 2.83, 10.11], [10.61, 8.39, 10.76], [5.98, 5.67, 8.61], [10.77, 0.08, 11.26], [3.28, 3.67, 5.94], [11.06, 10.88, 5.14], [6.61, 7.49, 11.06]], "W": [[9.16, 2.8, 3.27], [2.86, 5.06, 1.8], [7.9, 8.27, 8.6], [4.05, 3.64, 9.09], [6.93, 7.31, 2.51], [6.49, 9.88, 4.7], [11.31, 9.55, 2.01], [4.13, 9.66, 6.43], [7.44, 0.5, 2.94], [6.83, 3.19, 10.42], [5.31, 5.03, 2.97], [8.15, 4.96, 0.89], [2.96, 9.46, 1.89], [10.03, 1.44, 7.66], [1.7, 7.5, 0.12], [6.33, 7.93, 6.52], [1.7, 10.58, 7.06], [6.43, 0.8, 0.51], [10.84, 8.18, 4.53], [1.13, 8.0, 6.63], [8.85, 1.86, 0.76], [6.57, 3.01, 1.87], [2.05, 1.59, 10.62], [8.14, 0.96, 9.68], [2.38, 8.41, 8.92], [10.28, 0.52, 2.73], [8.73, 5.99, 9.5], [3.58, 1.33, 7.44], [3.88, 10.57, 8.95], [5.24, 0.71, 5.57], [1.57, 10.13, 11.01], [10.58, 4.55, 1.92], [4.07, 2.69, 0.74], [6.32, 10.16, 10.26], [2.45, 0.7, 4.98], [4.29, 7.23, 1.27], [10.42, 9.57, 7.88], [3.64, 6.39, 10.07], [10.07, 7.03, 6.92], [7.96, 5.03, 3.57], [8.04, 5.23, 6.66], [0.57, 6.87, 2.4], [8.27, 7.32, 4.82], [5.2, 1.28, 9.63], [5.3, 5.02, 0.15], [8.88, 9.7, 3.51]]}}, "density": {"method": "The volume that VASP's r²SCAN gave after the learned potential's quench.", "known_error": "Against 31 measured amorphous metals it was 3% high on average, and its root-mean-square error in a change was 9%.", "g_per_cm3": 16.1}}